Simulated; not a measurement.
{"formula": "MgTi2S4", "space_group": "C2/m", "property": "relaxed structure and formation energy", "method": {"name": "r²SCAN", "program": "dft", "known_error": "On compounds other than oxides and halides in our tests, it missed measured formation enthalpies by 0.06 eV per atom and volumes by 1.6% on average. Its competing phases and elements may have used any of our builds. Put on one zero, their energies agreed within 0.13 meV per atom in nine of ten, but about one magnetic run in fifty ended in another state."}, "notes": ["A learned potential took the relaxation's first steps, and DFT finished it. No distortion of lower symmetry was looked for, except any that an order of spins or orbitals brings, so the crystal may be unstable against one.", "The hull is built from a list of measured and predicted phases of these elements, in the same method. Most of those were relaxed by a learned potential and then loosely by DFT, which in a few left the potential's cell as it was.", "In our tests the cohesive energies of 22 transition metals missed by 0.4 eV per atom on average, and a compound carries its elements' errors in proportion.", "The states at the Fermi level are averaged over about 0.1 eV.", "A label such as S1 counts that element's sites, in the structure's order.", "The formation energy is relative to hcp Mg, ω-Ti (lower in r²SCAN than its usual form) and orthorhombic S₈.", "Without a U, r²SCAN can turn an insulating sulfide or selenide with moments into a metal, as r²SCAN did GaV₄S₈ in our tests, though most such metals had no gap in HSE06 either.", "r²SCAN can give a metal moments that are too large, or that the real one lacks, and can choose the wrong order."], "caution": "Some of these results are doubtful; see the notes after them.", "structure": {"cell": {"a": 13.308, "b": 3.504, "c": 6.077, "beta": 114.9}, "sites": [["Mg", "2a", 0, 0, 0], ["Ti", "4i", 0.2592, 0, 0.2899], ["S", "4i", 0.1225, 0, 0.4588], ["S", "4i", 0.3597, 0, 0.0136]], "relaxed_in": "r²SCAN", "before_relaxation": {"source": "a calculated one from the Alexandria database", "space_group": "C2/m", "cell": {"a": 13.62, "b": 3.454, "c": 5.967, "beta": 114.86}, "sites": [["Mg", "2a", 0, 0, 0], ["Ti", "4i", 0.255, 0, 0.2739], ["S", "4i", 0.1274, 0, 0.4636], ["S", "4i", 0.365, 0, 0.0268]]}}, "values": {"formation_energy_eV_per_atom": -1.616, "energy_above_hull_meV_per_atom": 35, "cohesive_energy_eV_per_atom": 4.89, "band_gap_eV": 0.0, "states_at_fermi_level_per_eV_per_atom": 0.25, "unenhanced_sommerfeld_coefficient_mJ_per_K2_per_mol_of_atoms": 0.59, "density_g_per_cm3": 3.21, "volume_Å3_per_atom": 18.36, "magnetic_order": "ferromagnetic", "kind_of_order_is_decided_in_this_method": false, "net_moment_μB_per_formula_unit": 2.0, "dimensions_of_bonding": 3, "is_polar": false, "nearest_neighbours_Å": {"Ti–S": 2.42, "Mg–S": 2.57}, "neighbours": {"Mg": "6 S (2 at 2.57 and 4 at 2.59 Å) [MgS₆ octahedron, angles 84 to 96°]", "Ti": "6 S (2 at 2.42, 1 at 2.44 and 3 at 2.55 Å), 1 Mg at 3.14 Å and 2 Ti at 3.19 Å [TiS₆ octahedron, angles 82 to 98°]", "S1": "3 Ti (2 at 2.42 and 1 at 2.44 Å) and 1 Mg at 2.57 Å", "S2": "3 Ti at 2.55 Å and 2 Mg at 2.59 Å"}, "shortest_distances_of_other_pairs_Å": {"Mg–Mg": 3.5}, "lowest_mixture_of_other_formulas": [{"formula": "Ti2S3", "space_group": "Cc", "share_of_atoms": 0.714, "formation_energy_eV_per_atom": -1.641, "structure_is_by_analogy": true}, {"formula": "MgS", "space_group": "Fm-3m", "share_of_atoms": 0.286, "formation_energy_eV_per_atom": -1.677, "structure_is_from": "the Materials Project"}], "energy_above_that_mixture_meV_per_atom": 35}, "notes_on_the_results": {"notes": ["Another state ties with parallel spins, which are shown by convention.", "Through its 6 S, Mg shares faces with 2 Ti, edges with 2 Mg, and corners with 12 Ti. Through its 6 S, Ti shares a face with 1 Mg, edges with 6 Ti, and corners with 6 Mg.", "Learned potentials relaxed some other structures of this formula and put them higher, and DFT didn't calculate them, so one may still be lower.", "The magnetic order is undecided, since the lowest states are too close to rank with confidence.", "It has no gap, as the valence and conduction bands overlap, by at least 0.27 eV."]}, "run_times": {"relaxation_and_ground_state": ["The learned potential PET-MAD, first guess at the structure, which DFT may not use (7 atoms): 15 s on 4 vCPUs (AMD EPYC).", "r²SCAN single point, 5 runs (7 atoms): from 7 s (240 k-points, light settings) to 26 s (240 k-points, spin-polarised, light settings) on 4 vCPUs (AMD EPYC), summing to 67 s.", "r²SCAN single point, 16 runs (spin-polarised): from 7 s (14 atoms, 120 k-points, light settings) to 49 s (28 atoms, 192 k-points) on 16 vCPUs (AMD EPYC), summing to 3.5 min.", "r²SCAN relaxation, 4 runs (spin-polarised): from 16 s (14 atoms, 180 k-points, 5 steps) to 48 s (28 atoms, 72 k-points, 6 steps) on 16 vCPUs (AMD EPYC), summing to 1.7 min.", "r²SCAN single point with band energies, 3 runs (7 atoms, 768 k-points, spin-polarised): from 12 s (bands at 19 k-points) to 25 s (bands at 414 k-points) on 16 vCPUs (AMD EPYC), summing to 49 s.", "Together these used 1.7 vCPU-hours."]}}